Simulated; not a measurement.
{"formula": "La8Sn3Bi3", "space_group": "C2", "property": "magnetic moments under pressure", "method": {"name": "r²SCAN+rVV10, from cells of slightly less and more volume with the shape and atoms relaxed, at 0 K", "program": "dft", "known_error": "In our tests of r²SCAN on three strongly magnetic metals, the net moment's fall with pressure was within 12% of the measured one in two of them, but three times too small in YFe₂, and in 29 crystals whose d ln m/d ln V was 1 or more, another meta-GGA found no magnetic order in half, and typically differed by a factor of two in the rest."}, "notes": ["The values leave out spin–orbit coupling."], "caution": "The crystal's structure or ground state is in some doubt; see the notes after the results.", "structure": {"cell": {"a": 13.877, "b": 9.807, "c": 9.807, "beta": 134.87}, "sites": [["La", "4c", 0.0733, 0, 0.7581], ["La", "4c", 0.0732, 0.6401, 0.8942], ["La", "4c", 0.1738, 0.247, 0.2414], ["La", "4c", 0.1796, 0.3884, 0.6124], ["Sn", "2a", 0, 0.9412, 0], ["Sn", "4c", 0.124, 0.32, 0.8741], ["Bi", "2b", 0, 0.6961, 0.5], ["Bi", "4c", 0.2495, 0.0675, 0.623]], "relaxed_in": "r²SCAN+rVV10", "starting_structure": "a guess, made by putting other elements into another crystal's structure, and relaxing or resizing it with learned potentials"}, "values": {"log_moment_slope_with_log_volume": 4.01, "hydrostatic_bulk_modulus_GPa": 51.7}, "ground_state": {"method": "r²SCAN+rVV10", "program": "dft", "energy_above_hull_meV_per_atom": 5, "magnetic_order": "ferromagnetic", "kind_of_order_is_decided_in_this_method": false}, "notes_on_the_results": {"notes": ["With 2% less and more volume (steps of 0.02 in ln V), and the shape and atoms relaxed, in the same magnetic order, the pressure changes by +1.07 and −0.99 GPa, which is a bulk modulus of 51.7 GPa. Each 1% of volume changes a by 0.34%, b by 0.32% and c by 0.34%, and the angles too.", "The integral of the spin density's size, which is 0.21 μB per atom, changes by −9.39% when squeezed and by +6.64% when stretched, so d ln m/d ln V is 4.01. The net moment changes by −0.224 and +0.152 μB per formula unit.", "The remaining notes are on the crystal's structure and ground state.", "The magnetic order is undecided, since the lowest states are too close to rank with confidence. DFT often gives a metal weak moments that the real one lacks, so this one's may not be real."]}, "run_times": {"this_property": ["r²SCAN+rVV10 relaxation in a fixed cell, 7 runs (14 atoms, 192 k-points, spin-polarised): from 2.3 min (3 steps) to 12 min (4 steps) on 16 vCPUs, summing to 49 min."]}}